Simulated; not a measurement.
{"formula": "Cs4Bi2O5", "space_group": "Cm", "property": "band gap", "method": {"name": "HSE06, without phonons or spin–orbit coupling, but for the values that name the coupling", "program": "dft", "known_error": "In our tests on 150 semiconductors to which it gave 1 to 4 eV, HSE06 missed the measured gap by 0.3 eV on average, and was up to about 1 eV too narrow in ionic ones."}, "notes": ["The change that spin–orbit coupling makes to the gap is from HSE06 made self-consistent with it.", "In our tests on 16 gaps under 4 eV, HSE06 with the coupling was 0.2 eV narrower than measured on average, and it can be 1 eV narrower in an ionic crystal.", "Coordinates of k are in the reciprocal axes of the conventional cell."], "structure": {"cell": {"a": 10.449, "b": 6.966, "c": 8.296, "beta": 99.58}, "sites": [["Cs", "2a", 0, 0, 0], ["Cs", "2a", 0.0148, 0, 0.5197], ["Cs", "2a", 0.3318, 0, 0.3596], ["Cs", "2a", 0.6608, 0, 0.6415], ["Bi", "2a", 0.3617, 0, 0.8469], ["Bi", "2a", 0.6626, 0, 0.1901], ["O", "2a", 0.5621, 0, 0.9482], ["O", "4b", 0.072, 0.2776, 0.2812], ["O", "4b", 0.3747, 0.2191, 0.6907]], "relaxed_in": "r²SCAN+rVV10", "starting_structure": "a calculated one from the Open Quantum Materials Database"}, "values": {"band_gap_eV": 3.93, "gap_type": "direct", "valence_top_at": "zone-boundary point k = (0.5, 0.5, −0.5)", "conduction_bottom_at": "zone-boundary point k = (0.5, 0.5, −0.5)", "least_direct_gap_eV": 3.93, "band_gap_with_spin_orbit_eV": 3.85, "gap_type_with_spin_orbit": "indirect, but nearly direct", "least_direct_gap_with_spin_orbit_eV": 3.88}, "ground_state": {"method": "r²SCAN+rVV10", "program": "dft", "energy_above_hull_meV_per_atom": 28, "band_gap_eV": 3.16, "band_gap_with_spin_orbit_eV": 3.09, "magnetic_order": "none"}, "notes_on_the_results": {"notes": ["The valence bands are as high at Γ, to within 0.01 eV."]}, "run_times": {"this_property": ["HSE06 single point with band energies, 2 runs (11 atoms): 19 s (16 k-points, bands at 3 k-points) and 21 s (18 k-points, bands at 4 k-points) on 16 vCPUs (Intel Xeon).", "HSE06+SOC single point with band energies (11 atoms, 16 k-points, bands at 3 k-points): 1.9 min on 16 vCPUs (Intel Xeon).", "Together these used 42 vCPU-minutes."]}}